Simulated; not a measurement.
{"formula": "HfPt9Ga2", "space_group": "P4/mmm", "property": "Bader charges", "method": {"name": "r²SCAN, with Bader's analysis of the density", "program": "our DFT code", "known_error": "In our tests on over 100 crystals, our DFT code's and VASP's mean charges of an element differed by 0.01 e in the median, and by about 0.3 e at most, in perchlorates, where our DFT code's match a calculation with all the electrons."}, "notes": ["Sites are numbered by element in the order of the structure's list, and are given only where an element's atoms differ by 0.05 e or more.", "A Bader charge is not an oxidation state: in a salt it's usually smaller, and in an alloy it also counts how the atoms share the space.", "Our own script averages the atoms' charges, and gives any maximum of the density on a bond between two like atoms of a non-metal or metalloid to those atoms.", "Electrons between the atoms, as in an electride, count as an atom's unless the density has a maximum there.", "The values leave out spin–orbit coupling."], "values": {"mean_charges_e": {"Hf": 2.0, "Pt": -0.44, "Ga": 0.97}, "charges_of_unlike_sites_e": {"Pt1": -0.62, "Pt2": -0.36, "Pt3": -0.34, "Pt4": -0.48}, "mean_basin_volumes_Å3": {"Hf": 11.1, "Pt": 16.9, "Ga": 10.5}}, "structure": {"cell": {"a": 3.952, "c": 11.777}, "sites": [["Hf", "1a", 0, 0, 0], ["Pt", "1c", 0.5, 0.5, 0], ["Pt", "2e", 0, 0.5, 0.5], ["Pt", "2h", 0.5, 0.5, 0.3352], ["Pt", "4i", 0, 0.5, 0.1698], ["Ga", "2g", 0, 0, 0.3398]], "relaxed_in": "r²SCAN", "starting_structure": "a calculated one, made by putting other elements into a structure from the Materials Project or the Crystallography Open Database and relaxing it with the learned potential PET-OMat"}, "ground_state": {"method": "r²SCAN", "program": "our DFT code", "energy_above_hull_meV_per_atom": 4, "magnetic_order": "none"}, "run_times": {"this_property": ["Our DFT code, r²SCAN single point with Bader charges (12 atoms, 486 k-points): 43 s on 4 vCPUs (AMD EPYC)."]}}